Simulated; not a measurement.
{"formula": "Y2Ti2O5Se2", "space_group": "I4/mmm", "property": "Seebeck coefficient against doping and temperature", "of": {"carriers": "electrons"}, "method": {"name": "Boltzmann equation at a constant relaxation time, on HSE06's bands with spin–orbit coupling, as our own script fitted them to its levels and r²SCAN's", "program": "The DFT code and BoltzTraP2 26.3.1", "known_error": "In our tests on 16 doped crystals with gaps under 1 eV in r²SCAN, it missed 66 measured coefficients by 20 μV/K in the median, and nine in ten by under 70. Our checks add no k-points between the lines that a note describes, so a value can occasionally be off by several times what they show, above all where many bands cross near an edge, as in a supercell."}, "notes": ["Each mass is that of one parabolic band with as many electrons and the same conductivity or Seebeck coefficient. Those are of the electrons alone, and count the undoped crystal's own among them.", "While one sign of carrier conducts, the coefficient depends on how the relaxation time changes with energy, and not on its length. The second set of values has scattering in proportion to the density of states, which in doped crystals missed measurements by more, nearly always falling short, and sometimes had the wrong sign.", "The highest power factor is sought among the dopings of 10¹⁷ to 10²¹ per cm³ that give the coefficient the carriers' own sign, and leave the Fermi level within 0.5 eV of the gap.", "Doping only moves the Fermi level in the static crystal's bands, which is crude at 10²¹ per cm³. Phonon drag and polarons are left out, and whether the crystal can be so doped or so heated isn't calculated."], "caution": "Some of these results are doubtful; see the notes after them.", "structure": {"cell": {"a": 3.797, "c": 24.133}, "sites": [["Y", "4e", 0, 0, 0.3439], ["Ti", "4e", 0, 0, 0.0745], ["O", "2a", 0, 0, 0], ["O", "8g", 0, 0.5, 0.0936], ["Se", "4e", 0, 0, 0.201]], "relaxed_in": "r²SCAN", "starting_structure": "a calculated one from the Alexandria database"}, "values": {"net_doping_per_cm3": [1e+18, 1e+19, 1e+20, 1e+21], "seebeck_coefficient_microvolt_per_K": {"300 K": [-558, -360, -169, -29], "600 K": [-625, -427, -230, -57], "900 K": [-634, -464, -267, -85]}, "seebeck_coefficient_with_scattering_by_density_of_states_microvolt_per_K": {"300 K": [-531, -334, -153, -25], "600 K": [-609, -411, -217, -46], "900 K": [-597, -448, -251, -61]}, "seebeck_coefficient_by_axis_microvolt_per_K": {"a": {"300 K": [-558, -360, -169, -29], "600 K": [-625, -427, -230, -57], "900 K": [-635, -464, -267, -85]}, "c": {"300 K": [null, null, null, null], "600 K": [null, null, null, null], "900 K": [null, null, null, null]}}, "conductivity_over_relaxation_time_1e18_per_ohm_m_s": {"300 K": [0.033, 0.33, 3.2, 28], "600 K": [0.031, 0.31, 3.1, 28], "900 K": [0.031, 0.3, 3.0, 26]}, "conductivity_over_relaxation_time_by_axis_1e18_per_ohm_m_s": {"a": {"300 K": [0.049, 0.49, 4.9, 42], "600 K": [0.047, 0.47, 4.7, 42], "900 K": [0.047, 0.45, 4.5, 39]}, "c": {"300 K": [null, null, null, null], "600 K": [null, null, null, null], "900 K": [null, null, null, null]}}, "undoped_seebeck_coefficient_microvolt_per_K": {"600 K": 12, "900 K": -98}, "undoped_seebeck_coefficient_with_scattering_by_density_of_states_microvolt_per_K": {"600 K": 414, "900 K": 123}, "undoped_seebeck_coefficient_by_axis_microvolt_per_K": {"a": {"600 K": 6, "900 K": -110}, "c": {"600 K": null, "900 K": 956}}, "undoped_conductivity_over_relaxation_time_1e18_per_ohm_m_s": {"600 K": 0.00013, "900 K": 0.008}, "undoped_conductivity_over_relaxation_time_by_axis_1e18_per_ohm_m_s": {"a": {"600 K": 0.0002, "900 K": 0.012}, "c": {"600 K": null, "900 K": 0.00027}}, "undoped_carriers_of_each_sign_per_cm3": {"600 K": 2000000000000000.0, "900 K": 1.5e+17}, "fermi_level_above_the_conduction_band_bottom_eV": {"300 K": [-0.11, -0.05, 0.03, 0.25], "600 K": [-0.26, -0.14, -0.01, 0.25], "900 K": [-0.43, -0.25, -0.06, 0.23]}, "conductivity_mass_in_electron_masses": {"300 K": [0.86, 0.86, 0.87, 1.0], "600 K": [0.89, 0.9, 0.9, 1.0], "900 K": [0.94, 0.94, 0.95, 1.1]}, "seebeck_mass_in_electron_masses": {"300 K": [1.6, 1.6, 1.6, 0.98], "600 K": [1.4, 1.4, 1.3, 0.97], "900 K": [1.2, 1.2, 1.2, 0.99]}, "highest_power_factor_over_relaxation_time_1e10_W_per_m_K2_s": {"300 K": 9.3, "600 K": 18, "900 K": 27}, "doping_at_that_power_factor_per_cm3": {"300 K": 1e+20, "600 K": 2e+20, "900 K": 3e+20}, "seebeck_coefficient_at_that_power_factor_microvolt_per_K": {"300 K": -160, "600 K": -169, "900 K": -170}, "gap_of_these_bands_eV": 1.13}, "ground_state": {"method": "r²SCAN", "program": "dft", "energy_above_hull_meV_per_atom": 0, "magnetic_order": "none"}, "notes_on_the_results": {"notes": ["The bands are r²SCAN's, corrected by a fit to HSE06's own levels at 37 k-points. Near the edges the fit misses a point that is left out of it by about 1 meV, on average.", "The bands have a gap of 1.13 eV, against a gap of 0.42 eV in r²SCAN with spin–orbit coupling.", "The sums count the calculated bands' states within 1.2 eV of the band edges, with BoltzTraP2's limit on the Fermi function's argument (fd._FD_XMAX) set to 60. For the second set, our script finds the mean squared velocity at each energy in bins of 0.005 meV, on up to eight randomly shifted k-meshes.", "BoltzTraP2 interpolated the bands from 260 k-points that symmetry leaves distinct, and misses further points near the edges by about 1 meV. The crystal's lattice planes lie up to 12.1 Å apart, so each k-point near a band edge was put on a line of 16 across the zone, at right angles to those planes. As a check, the sums were repeated with lines of half as many, and with a Fourier series that is smoother from one line to the next, each time with other random shifts. That changes the given tables of Seebeck coefficients and conductivities by 5% or less, with a coefficient's size taken as at least 86 μV/K and at most 500. Any that it changes by over 5%, or doesn't give, is null, as is an axis's coefficient wherever its conductivity is. So is any mass or power factor that rests on one, or itself changes by over 10%, or whose best doping isn't settled. The values along an axis are null wherever it conducts under 2% as well as the best, since the fit's errors of a few meV can exceed the bands' own dispersion along it.", "The undoped crystal's own electrons and holes change the coefficient by 10 μV/K or more up to 10¹⁸ per cm³ at 900 K, and the second set's often at heavier doping and lower temperature too. Those values hang on the gap, and on giving electrons and holes the same relaxation time.", "The undoped values hang on the gap, and the coefficient above all on the assumption that electrons and holes have the same relaxation time. At 900 K the two sets disagree even in its sign, so the bands alone don't settle it. At 600 K they hold only for a perfect crystal, since a real one's defects can outnumber so few carriers. At 300 K so few carriers cross the gap that they aren't given.", "The values without an axis are for grains of all orientations side by side. It can conduct under 5% as well along c as it does at best, so the coefficient there is of little use, and a few carriers of the other sign can set it.", "The remaining notes are on the crystal's structure and ground state.", "At its size, the gap in r²SCAN is typically 20 to 40% too narrow, by our tests, and can be under half the real one."]}, "run_times": {"this_property": ["r²SCAN+SOC single point with band energies, 5 runs (11 atoms, 128 k-points): from 10 s (bands at 6 k-points) to 15 s (bands at 24 k-points) on 16 vCPUs (AMD EPYC), summing to 63 s.", "Gaussian-process model of a hybrid's correction to the bands, 3 runs: 1 to 2 s each on 4 vCPUs (AMD EPYC), summing to 4 s.", "HSE06+SOC single point with band energies, 2 runs (11 atoms, 25 k-points, light settings): 50 s (bands at 13 k-points) and 59 s (bands at 18 k-points) on 16 vCPUs (AMD EPYC).", "r²SCAN+SOC single point with band energies, 2 runs (11 atoms, 128 k-points, bands at 90 k-points): 15 to 16 s each on 16 vCPUs (Intel Xeon).", "BoltzTraP2, band interpolation and Boltzmann transport, 3 runs (11 atoms, 8 bands): from 10 s (144 irreducible k-points) to 14 s (260 irreducible k-points) on 4 vCPUs (AMD EPYC), summing to 34 s.", "Together these used 57 vCPU-minutes."]}}